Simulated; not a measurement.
{"formula": "NaAgPuCl6", "space_group": "P-31c", "property": "relaxed structure and formation energy", "method": {"name": "r²SCAN+rVV10", "program": "dft", "known_error": "On compounds of Pa to Cm in our tests, with or without rVV10, it missed over 50 measured formation enthalpies by 0.07 to 0.08 eV per atom and 147 volumes by 2.2% on average."}, "notes": ["A learned potential took the relaxation's first steps, and DFT finished it. No distortion of lower symmetry was looked for, except any that an order of spins or orbitals brings, so the crystal may be unstable against one.", "The values with spin–orbit coupling rest on a further run, with no atom moved and the spins started along c. All the others leave it out. With Pa to Cm we haven't tested the coupling's effect on the formation energy against measurement, and it can differ much between functionals and between programs.", "The hull is built from a list of measured and predicted phases of these elements, in the same method. Most of those were relaxed by a learned potential and then loosely by DFT, which in a few left the potential's cell as it was.", "In our tests the cohesive energies of 22 transition metals missed by 0.4 eV per atom on average, and a compound carries its elements' errors in proportion.", "In our tests the cohesive energies of Th to Cm missed by up to 1 eV per atom.", "The density takes Pu's mass number as 244.", "The formation energy is relative to bcc Na, fcc Ag, distorted δ-Pu (not its usual form, antiferromagnetic in r²SCAN+rVV10, unlike the real metal) and Cl₂ molecules.", "Our list of phases has no other structure of this formula, so none was compared.", "A partly filled 5f shell has several states in r²SCAN, and a calculation can end in one that is up to 0.1 eV per atom above the lowest, with another gap and another ranking of the magnetic orders.", "The moments on plutonium are the spins alone, without the orbital moment, which opposes the spin and is usually as large or larger. The real moments on plutonium, and their order, may be quite different, or they may vanish.", "Plutonium has no stable isotope, so this crystal is radioactive.", "r²SCAN+rVV10 can choose the wrong magnetic order, or give one to a crystal that really has none."], "caution": "Some of these results are doubtful; see the notes after them.", "values": {"formation_energy_eV_per_atom": -1.814, "energy_above_hull_meV_per_atom": 8, "cohesive_energy_eV_per_atom": 3.58, "band_gap_eV": 0.82, "gap_is_direct": false, "least_direct_gap_eV": 0.84, "density_g_per_cm3": 4.19, "volume_Å3_per_atom": 25.87, "magnetic_order": "ferromagnetic", "kind_of_order_is_decided_in_this_method": false, "net_moment_μB_per_formula_unit": 4.0, "formation_energy_with_spin_orbit_eV_per_atom": -1.823, "band_gap_with_spin_orbit_eV": 0.84, "dimensions_of_bonding": 3, "is_polar": false, "nearest_neighbours_Å": {"Pu–Cl": 2.61, "Ag–Cl": 2.72, "Na–Cl": 2.75}, "neighbours": {"Na": "6 Cl at 2.75 Å [NaCl₆ octahedron, angles 83 to 94°]", "Ag": "6 Cl at 2.72 Å [AgCl₆ octahedron, angles 86 to 94°]", "Pu": "6 Cl at 2.61 Å [PuCl₆ octahedron]", "Cl": "1 Pu at 2.61 Å, 1 Ag at 2.72 Å and 1 Na at 2.75 Å"}, "shortest_distances_of_other_pairs_Å": {"Na–Pu": 3.91}, "lowest_mixture_of_other_formulas": [{"formula": "PuCl4", "space_group": "C2/c", "share_of_atoms": 0.556, "formation_energy_eV_per_atom": -2.151, "structure_is_by_analogy": true}, {"formula": "AgCl", "space_group": "Fm-3m", "share_of_atoms": 0.222, "formation_energy_eV_per_atom": -0.673, "structure_is_from": "the Materials Project"}, {"formula": "NaCl", "space_group": "Fm-3m", "share_of_atoms": 0.222, "formation_energy_eV_per_atom": -2.147, "structure_is_from": "the Materials Project"}], "energy_above_that_mixture_meV_per_atom": 8}, "structure": {"cell": {"a": 6.772, "c": 11.725}, "sites": [["Na", "2c", "1/3", "2/3", 0.25], ["Ag", "2b", 0, 0, 0], ["Pu", "2d", "2/3", "1/3", 0.25], ["Cl", "12i", 0.016, 0.3465, 0.625]], "relaxed_in": "r²SCAN+rVV10", "before_relaxation": {"source": "a calculated one from the Alexandria database", "space_group": "P-31c", "cell": {"a": 6.887, "c": 12.055}, "sites": [["Na", "2c", "1/3", "2/3", 0.25], ["Ag", "2b", 0, 0, 0], ["Pu", "2d", "2/3", "1/3", 0.25], ["Cl", "12i", 0.0245, 0.3515, 0.6266]]}}, "notes_on_the_results": {"notes": ["Through its 6 Cl, Na shares edges with 3 Pu, and corners with 6 Ag. Through its 6 Cl, Ag shares corners with 6 Na and 6 Pu. Through its 6 Cl, Pu shares edges with 3 Na, and corners with 6 Ag.", "The magnetic order is undecided, since the lowest states are too close to rank with confidence.", "The gap depends on the order: in r²SCAN+rVV10 and on the same k-points, another state, with opposed spins and no net moment, has a gap that is 0.09 eV wider.", "A distortion to a lower symmetry strains the crystal by up to 1.1% and shifts atoms by up to 0.03 Å, which is averaged out in the structure that is given.", "The band gap is indirect, from a point near k = (0.65, −0.3, 0.34) to M. Both edges of the gap belong to the majority spin. The least direct gap within one spin lies at a point near k = (0.64, −0.31, 0.41). r²SCAN puts the filled 5f levels of plutonium too high and the empty ones too low, so the real gap may be much wider than r²SCAN's, as it was by 1.5 to 2 eV in our tests of three dioxides. Here k is in the reciprocal axes of the conventional cell."]}, "run_times": {"relaxation_and_ground_state": ["The learned potential PET-OMat, first guess at the structure, which DFT may not use (18 atoms): 9 s on 4 vCPUs (AMD EPYC).", "r²SCAN+rVV10 single point (18 atoms, 32 k-points, spin-polarised): 2.4 min on 4 vCPUs (Intel Xeon).", "r²SCAN+rVV10 single point, 13 runs (spin-polarised): from 35 s (18 atoms, 48 k-points, light settings) to 4.3 min (36 atoms, 54 k-points) on 16 vCPUs (Intel Xeon), summing to 32 min.", "r²SCAN+rVV10 relaxation, 5 runs (spin-polarised): from 3.9 min (18 atoms, 48 k-points, 8 steps) to 20 min (36 atoms, 54 k-points, 2 steps) on 16 vCPUs (Intel Xeon), summing to 55 min.", "r²SCAN+rVV10 single point with band energies, 4 runs (18 atoms, spin-polarised): from 95 s (32 k-points, bands at 18 k-points) to 6.2 min (108 k-points, bands at 133 k-points) on 16 vCPUs (Intel Xeon), summing to 16 min.", "r²SCAN+rVV10+SOC single point with band energies (18 atoms, 32 k-points, bands at 18 k-points): 12 min on 16 vCPUs (Intel Xeon).", "Together these used 31 vCPU-hours."]}}